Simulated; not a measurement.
{"formula": "LuZn12", "space_group": "I4/mmm", "property": "relaxed structure and formation energy", "method": {"name": "r²SCAN", "program": "dft", "known_error": "On alloys and other crystals with few anions or none in our tests, it missed measured formation enthalpies by 0.05 eV per atom and volumes by 1.5% on average. Its competing phases and elements may have used one too. Put on one zero, their energies agreed within 0.13 meV per atom in nine of ten, but about one magnetic run in fifty ended in another state."}, "notes": ["A learned potential took the relaxation's first steps, and DFT finished it. No distortion of lower symmetry was looked for, except any that an order of spins or orbitals brings, so the crystal may be unstable against one.", "The hull is built from a list of measured and predicted phases of these elements, in the same method. Most of those were relaxed by a learned potential and then loosely by DFT, which in a few left the potential's cell as it was.", "The states at the Fermi level are averaged over about 0.1 eV.", "A label such as Zn1 counts that element's sites, in the structure's order.", "The formation energy is relative to hcp Lu (ferromagnetic in r²SCAN, unlike the real metal; the moments lower it by about 25 meV per atom) and hcp Zn.", "Our list of phases has no other structure of this formula, so none was compared."], "values": {"formation_energy_eV_per_atom": -0.182, "energy_above_hull_meV_per_atom": 2, "cohesive_energy_eV_per_atom": 1.87, "band_gap_eV": 0.0, "states_at_fermi_level_per_eV_per_atom": 0.18, "unenhanced_sommerfeld_coefficient_mJ_per_K2_per_mol_of_atoms": 0.42, "density_g_per_cm3": 8.24, "volume_Å3_per_atom": 14.88, "magnetic_order": "none", "dimensions_of_bonding": 3, "is_polar": false, "nearest_neighbours_Å": {"Zn–Zn": 2.54, "Lu–Zn": 3.07}, "neighbours": {"Lu": "20 Zn (4 at 3.07, 8 at 3.17 and 8 at 3.33 Å)", "Zn1": "10 Zn (4 at 2.54, 2 at 2.56 and 4 at 2.68 Å) and 2 Lu at 3.33 Å [icosahedron]", "Zn2": "13 Zn at 2.55 to 3.13 Å and 1 Lu at 3.07 Å", "Zn3": "10 Zn at 2.54 to 2.82 Å and 2 Lu at 3.17 Å [distorted icosahedron]"}, "lowest_mixture_of_other_formulas": [{"formula": "LuZn11", "space_group": "Pm-3m", "share_of_atoms": 0.923, "formation_energy_eV_per_atom": -0.199, "structure_is_by_analogy": true}, {"formula": "Zn", "share_of_atoms": 0.077}], "energy_above_that_mixture_meV_per_atom": 2}, "structure": {"cell": {"a": 8.699, "c": 5.114}, "sites": [["Lu", "2a", 0, 0, 0], ["Zn", "8f", 0.25, 0.25, 0.25], ["Zn", "8i", 0.3535, 0, 0], ["Zn", "8j", 0.284, 0.5, 0]], "relaxed_in": "r²SCAN", "before_relaxation": {"source": "a calculated one from the Materials Project", "space_group": "I4/mmm", "cell": {"a": 8.766, "c": 5.046}, "sites": [["Lu", "2a", 0, 0, 0], ["Zn", "8f", 0.25, 0.25, 0.25], ["Zn", "8i", 0.3538, 0, 0], ["Zn", "8j", 0.2849, 0.5, 0]]}}, "notes_on_the_results": {"notes": ["The relaxed crystal is itself among the listed phases, one from the Materials Project, and the Materials Project or the COD lists a sample in its space group.", "No lower state came from starting with parallel spins."]}, "run_times": {"relaxation_and_ground_state": ["r²SCAN single point, 5 runs (13 atoms): from 12 s (160 k-points, light settings) to 20 s (500 k-points) on 4 vCPUs (AMD EPYC), summing to 79 s.", "r²SCAN relaxation, 2 runs (13 atoms): 15 s (180 k-points, 8 steps) and 15 s (500 k-points, 5 steps) on 16 vCPUs (AMD EPYC).", "r²SCAN single point with band energies (13 atoms, 256 k-points, bands at 140 k-points): 9 s on 16 vCPUs (AMD EPYC).", "Together these used 16 vCPU-minutes."]}}